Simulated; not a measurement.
{"formula": "Cu2HgSiTeS3", "space_group": "Cm", "property": "point defect", "of": {"defect": "Cu vacancy"}, "method": {"name": "HSE06 supercell at one k-point, with the atoms held where r²SCAN left them after a search in PBEsol, and corrected for its size", "program": "VASP 6.6.1, with our DFT code for the band gap and the permittivities, our DFT code for the step to the valence-band top, and pydefect 0.10.1 for the correction", "known_error": "This sort of defect wasn't checked systematically, but donors' levels deeper than 0.1 eV were 0.3 eV from measured ones on average, and anion vacancies' 0.5 eV. Any check of this hybrid's levels against measurement, here or in the notes, used r²SCAN's step from the supercell's highest filled level to the valence-band top. None was repeated with the hybrid's own step, which is used here. That step is calculated in our DFT code, and is taken to be the same in VASP."}, "notes": ["Charges from +1 to −1 were calculated, in a supercell of 48 atoms whose images lie 10.3 Å apart. There, at one mean-value k-point, away from Γ, VASP relaxed six defect structures with PBEsol, and then, with r²SCAN, the best at each charge that the defect held. A relaxation stops, often at its first step in the second functional, once it is predicted to gain under 4 meV more in the first or 8 meV in the second, and that gain is counted. One that runs out of steps may have up to 50 meV left. The size correction (after Kumagai and Oba) uses a static permittivity of 12 to 21 by axis.", "The remaining notes are on the crystal's structure and ground state.", "r²SCAN puts Cu's and Ag's filled d levels too high, so such a compound's gap is typically 0.6 to 1.1 eV too narrow, and can close."], "caution": "Some of these results are doubtful; see the notes after them.", "values": {"host_band_gap_eV": 1.21, "stable_charges": [0, -1], "further_charges_may_be_stable": true, "transition_levels": [{"charges": "0/-1", "above_valence_band_eV": null, "below_conduction_band_eV": null}]}, "structure": {"cell": {"a": 8.026, "b": 7.975, "c": 6.559, "beta": 125.86}, "sites": [["Cu", "4b", 0, 0.2242, 0], ["Hg", "2a", 0.4974, 0, 0.4831], ["Si", "2a", 0.9566, 0, 0.454], ["Te", "2a", 0.341, 0, 0.7563], ["S", "2a", 0.8876, 0, 0.7272], ["S", "4b", 0.348, 0.2834, 0.2122]], "relaxed_in": "r²SCAN", "starting_structure": "a calculated one from the Open Quantum Materials Database"}, "ground_state": {"method": "r²SCAN", "program": "our DFT code", "energy_above_hull_meV_per_atom": 91, "magnetic_order": "none"}, "notes_on_the_results": {"notes": ["VASP then ran HSE06 on two of the defect's structures and on the perfect cell, with the atoms held. Those are the states that were stable in r²SCAN or might become so, and the hybrid hasn't tested any other charge. The valence-band top is the perfect cell's highest level, moved by HSE06's own step from its k-point to the true top, and the gap of 1.2 eV is HSE06's by our DFT code. These values leave out spin–orbit coupling, which hardly changes the ground state's gap. The step from the perfect cell's highest filled level to the valence-band top is 0.20 eV, by two HSE06 runs in our DFT code on r²SCAN's structures: the perfect supercell at its one k-point, and the crystal's own cell on a k-mesh. Having only one k-point shifts that level, usually downwards through the exact exchange, and counting the step from it cancels that error.", "As the Fermi level rises through the gap, the defect's charge goes from 0 to −1. (0/−1) isn't settled: at a charge of 0, the search for a trapped hole found only one that has at most a quarter of its orbital on any one atom, and whose depth this method can't give. It isn't known whether the defect can turn positive.", "Counting from the valence-band top, the study from r²SCAN's energies, in the same gap, has (0/−1) not settled.", "At a charge of −1, its 3 nearest S (at first 2.32 Å away) move about 0.05 Å outwards, and its nearest Te (at first 2.58 Å away) moves about 0.25 Å inwards.", "In HSE06 some of the charge is in a band at a charge of 0, so that state is left out.", "These further numbers aren't settled. A state at a charge of 0 isn't counted, since some of the charge is in a band. If it is counted, then by HSE06's own states, at 0 and −1, (0/−1) lies 0.07 eV above the valence-band top. The energy of a hole in a wide orbital depends on the cell. At its one k-point, the perfect crystal's highest filled level lies 0.20 eV below the valence-band top, and the hole gains up to 0.13 eV by exchange with itself."]}, "run_times": {"this_property": ["Our DFT code, r²SCAN single point (8 atoms, 60 k-points): 6 s on 4 vCPUs (AMD EPYC 9R45).", "Our DFT code, HSE06 single point with band energies (8 atoms, 80 k-points, bands at 2 k-points): 82 s on 16 vCPUs (Intel Xeon).", "Our DFT code, r²SCAN single point with band energies (8 atoms, 5×5×5 k-mesh, bands at 4 k-points): 12 s on 4 vCPUs (Intel Xeon).", "Our DFT code, r²SCAN DFPT Γ-point phonons, permittivity and Born charges with their ground state (8 atoms, 245 k-points, further k-points of its own for the field's response): 90 s on 16 vCPUs (AMD EPYC).", "pydefect, finite-size charge corrections, 9 runs: 2 to 3 s each on 4 vCPUs, summing to 20 s.", "Our DFT code, HSE06 single point of the perfect supercell for the step to the valence-band top (48 atoms, 1 k-point): 25 s on 16 vCPUs (Intel Xeon).", "Our DFT code, HSE06 single point with band edges for the step to the valence-band top (8 atoms, 125 k-points): 32 s on 16 vCPUs (Intel Xeon).", "Its runs, timed or not, include those on the perfect crystal, and the semilocal search for the defect's structures."]}}